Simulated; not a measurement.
{"formula": "Rb2LiNbS4", "space_group": "Fddd", "property": "effective masses", "method": {"name": "r²SCAN+rVV10 without spin–orbit coupling or phonons, as the bare bands' conductivity masses, averaged over each edge's carriers at 300 K", "program": "The DFT code and BoltzTraP2 26.3.1", "known_error": "In our tests against HSE06 with spin–orbit coupling, r²SCAN's mean masses were 8% off for the electrons of 12 semiconductors and 13% off for the holes of nine, which were mostly too light."}, "notes": ["A carrier's mass is the harmonic mean over directions.", "The distance to the next band is the least at one k-point, among the states within 0.1 eV of the edge.", "Coordinates of k are in the reciprocal axes of the conventional cell.", "The remaining notes are on the crystal's structure and ground state.", "The gap in r²SCAN+rVV10 is typically 20 to 30% too narrow, by our tests."], "caution": "The crystal's structure or ground state is in some doubt; see the notes after the results.", "structure": {"origin_choice": 2, "cell": {"a": 5.816, "b": 13.294, "c": 23.58}, "sites": [["Rb", "16g", 0.125, 0.125, 0.3014], ["Li", "8a", 0.125, 0.125, 0.125], ["Nb", "8b", 0.125, 0.125, 0.625], ["S", "32h", 0.1095, 0.2758, 0.8216]], "relaxed_in": "r²SCAN+rVV10", "starting_structure": "a calculated one from the Alexandria database"}, "values": {"electron_mass_mₑ": 1.7, "electron_masses_by_direction_mₑ": {"along a": 0.96, "along b": 1.9, "along c": 4.1}, "electron_density_of_states_mass_mₑ": 2.6, "effective_density_of_conduction_states_at_300_K_per_cm3": 1.1e+20, "conduction_bottom_at": "Γ", "distance_to_the_next_conduction_band_eV": 0.0, "hole_mass_mₑ": 2.0, "hole_masses_by_direction_mₑ": {"along a": 1.3, "along c": 1.8, "along b": 5.5}, "hole_density_of_states_mass_mₑ": 3.5, "effective_density_of_valence_states_at_300_K_per_cm3": 1.6e+20, "valence_top_at": "near k = (0.51, 0.1, 0)", "distance_to_the_next_valence_band_eV": 0.0}, "ground_state": {"method": "r²SCAN+rVV10", "program": "dft", "energy_above_hull_meV_per_atom": 28, "magnetic_order": "none"}, "notes_on_the_results": {"notes": ["Two bands meet at the conduction bottom, to within 5 meV.", "The remaining notes are on the crystal's structure and ground state.", "The crystal lies 28 meV per atom above another structure of this formula, a measured one (COD 1535648) in space group P-1."]}, "run_times": {"this_property": ["r²SCAN+rVV10 single point with band energies, 5 runs (16 atoms, 20 k-points): from 11 s (bands at 42 k-points) to 32 s (bands at 320 k-points) on 16 vCPUs (Intel Xeon), summing to 1.9 min.", "r²SCAN+rVV10 single point with band energies (16 atoms, 20 k-points, bands at 1 k-point): 23 s on 4 vCPUs (Intel Xeon).", "BoltzTraP2, band interpolation and Boltzmann transport (16 atoms, 8 bands, 487 irreducible k-points): 5 s on 4 vCPUs (AMD EPYC).", "Together these used 32 vCPU-minutes."]}}